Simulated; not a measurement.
{"formula": "Sr2Ni8P", "space_group": "Amm2", "property": "magnetic ground state among collinear orders", "method": {"name": "r²SCAN", "program": "dft", "known_error": "On metals of V to Ni other than oxides and halides in our tests, it told rightly whether a magnet has a net moment or is an antiferromagnet in 82 of 96, made strong magnets' net moments 14% too large on average, and gave moments to 13 of 22 that have no magnetic order. Its competing phases and elements may have used any of our builds. Put on one zero, their energies agreed within 0.13 meV per atom in nine of ten, but about one magnetic run in fifty ended in another state."}, "notes": ["The moments are spins alone, and a site's is that within a sphere whose radius is about 0.4 of its atom's shortest bond.", "A label such as Ni2 counts that element's sites, in the structure's order.", "Moments that are too large can reverse the polarisation's sign, as they do in iron.", "In our tests r²SCAN made most magnetic metals' net moments too large, a few by over half. A weak moment can be several times too large, and even a large one may not be real."], "caution": "Some of these results are doubtful; see the notes after them.", "structure": {"cell": {"a": 3.92, "b": 16.78, "c": 4.875}, "sites": [["Sr", "4d", 0, 0.1178, 0], ["Ni", "2a", 0, 0, 0.4999], ["Ni", "2b", 0.5, 0, 0.8182], ["Ni", "4d", 0, 0.2103, 0.4993], ["Ni", "4e", 0.5, 0.1187, 0.4989], ["Ni", "4e", 0.5, 0.2501, 0.2514], ["P", "2b", 0.5, 0, 0.2872]], "relaxed_in": "r²SCAN", "starting_structure": "a calculated one, made by putting other elements into a structure from the Materials Project or the Crystallography Open Database and relaxing it with the learned potential PET-OMat"}, "values": {"magnetic_order": "ferromagnetic", "kind_of_order_is_decided_in_this_method": false, "net_moment_μB_per_formula_unit": 2.3, "magnetisation_T": 0.17, "site_moments_μB": {"Ni2": -0.06, "Ni3": 0.57, "Ni4": 0.29, "Ni5": 0.59}, "spin_polarisation_at_fermi_level_percent": -37, "list_of_orders": [{"order": "parallel spins", "energy_meV_per_magnetic_atom": 0}, {"order": "spins opposed in none of the Ni3–Ni5 pairs at 2.40 Å, none of the Ni3–Ni3 pairs at 3.92 Å, none of the Ni4–Ni4 pairs at 3.92 Å and all at 3.98 Å", "energy_meV_per_magnetic_atom": 1.7}, {"order": "spins opposed in half of the Ni3–Ni5 pairs at 2.40 Å, all of the Ni3–Ni3 pairs at 3.92 Å, all of the Ni4–Ni4 pairs at 3.92 Å and all at 3.98 Å (0.3 μB on Ni)", "energy_meV_per_magnetic_atom": 31}]}, "ground_state": {"method": "r²SCAN", "program": "dft", "energy_above_hull_meV_per_atom": 109}, "notes_on_the_results": {"notes": ["By their coarse meshes of k-points, the list's energies can be several meV off.", "The polarisation is averaged over about 0.1 eV, and is negative since it favours the minority spin.", "The magnetic order is undecided, since the lowest states are too close to rank with confidence. One of them has opposed spins and no net moment, and the values are for another.", "This is the lowest state found from 43 collinear starts. The list's distances and energies, per magnetic atom, are from rougher runs with fewer k-points, on the structure relaxed from parallel spins. With the two compared states relaxed and with the full k-points, the best other state lies 1.3 meV per magnetic atom higher. The list leaves out further states, from +32 up. The atoms that count as magnetic here are half of the Ni."]}}